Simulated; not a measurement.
{"formula": "C6H4ClN3O5", "space_group": "P2_1/c", "property": "relaxed structure and formation energy", "method": {"name": "r²SCAN+rVV10", "program": "dft", "known_error": "On molecular and organic crystals with hydrogen in our tests, none with a Hubbard U, it put 14 formation energies 0.1 eV per atom below their measured enthalpies, and made volumes 5% too small, on average. Its competing phases and elements may have used any of our builds. Put on one zero, their energies agreed within 0.13 meV per atom in nine of ten, but about one magnetic run in fifty ended in another state."}, "notes": ["DFT took every step of the relaxation. No distortion of lower symmetry was looked for, except any that an order of spins or orbitals brings, so the crystal may be unstable against one.", "The hull is built from a list of measured and predicted phases of these elements, in the same method. Most of those were relaxed by a learned potential and then loosely by DFT, which in a few left the potential's cell as it was.", "The formation energy leaves out zero-point energy, which matters with so much hydrogen.", "The cohesive energy is relative to free atoms, and not to free molecules.", "An organic compound can lie far above the hull and still keep, since its bonds change only over high barriers.", "The groups are judged by their atoms' distances, and leave out bonds to metals.", "A label such as C1 counts that element's sites, in the structure's order.", "The formation energy is relative to graphite, H₂ molecules, O₂ molecules, N₂ molecules and Cl₂ molecules.", "Our list of phases has no other structure of this formula, so none was compared.", "In a crystal of molecules, the gap in r²SCAN+rVV10 was typically 35 to 45% narrower than by G₀W₀ in our tests."], "caution": "Some of these results are doubtful; see the notes after them.", "values": {"formation_energy_eV_per_atom": -0.153, "energy_above_hull_meV_per_atom": 621, "cohesive_energy_eV_per_atom": 4.66, "band_gap_eV": 2.58, "gap_is_direct": false, "least_direct_gap_eV": 2.61, "density_g_per_cm3": 1.84, "volume_Å3_per_atom": 11.08, "magnetic_order": "none", "covalent_groups_of_non_metals_per_formula_unit": {"C6H4ClN3O5": 1}, "dimensions_of_bonding": 0, "is_polar": false, "nearest_neighbours_Å": {"C–H": 1.08, "O–N": 1.22, "C–N": 1.3, "C–O": 1.32, "C–C": 1.38, "C–Cl": 1.72}, "neighbours": {"C1": "2 C at 1.38 and 1.40 Å (118° apart) and 1 Cl at 1.72 Å", "C2": "1 H at 1.08 Å and 2 C at 1.38 and 1.40 Å (C–C–C 120°)", "C3": "2 N at 1.32 and 1.46 Å and 1 C at 1.40 Å", "C4": "3 H (1 at 1.08 and 2 at 1.09 Å) and 1 O at 1.44 Å", "C5": "1 O at 1.32 Å and 2 C at 1.40 and 1.41 Å", "C6": "2 N at 1.30 and 1.48 Å and 1 C at 1.41 Å", "H1, H2, H3 and H4": "1 C at 1.08 to 1.09 Å", "O1, O2, O3 and O4": "1 N at 1.22 Å", "O5": "2 C at 1.32 and 1.44 Å (117° apart)", "N1 and N3": "2 O at 1.22 Å (125 to 126° apart) and 1 C at 1.46 to 1.48 Å", "N2": "2 C at 1.30 and 1.32 Å (119° apart)", "Cl": "1 C at 1.72 Å"}, "lowest_mixture_of_other_formulas": [{"formula": "CO2", "space_group": "Pa-3", "share_of_atoms": 0.395, "formation_energy_eV_per_atom": -1.384, "structure_is_from": "the Materials Project"}, {"formula": "NH4Cl", "space_group": "P-43m", "share_of_atoms": 0.316, "formation_energy_eV_per_atom": -0.706, "structure_is_from": "the Materials Project"}, {"formula": "C", "share_of_atoms": 0.184}, {"formula": "N2", "space_group": "P4_2/mnm", "share_of_atoms": 0.105, "formation_energy_eV_per_atom": -0.047, "structure_is_from": "the Materials Project"}], "energy_above_that_mixture_meV_per_atom": 621}, "measured": ["Measured at an unlisted temperature: a = 6.649 Å, b = 10.842 Å, c = 13.767 Å and β = 113.18° (Guo and Wang, Acta Crystallographica E, 2009; COD 2223242). The relaxed volume is 7.7% smaller. In the measured cell, the relaxed fractional coordinates put the farthest atom 0.34 Å from its measured place.", "Measured: volume 12.00 Å³/atom (293 K, diffraction)."], "structure": {"cell": {"a": 6.51, "b": 10.924, "c": 12.767, "beta": 111.92}, "sites": [["C", "4e", 0.0245, 0.054, 0.1479], ["C", "4e", 0.1123, 0.145, 0.1017], ["C", "4e", 0.1625, 0.502, 0.7482], ["C", "4e", 0.3093, 0.1701, 0.5196], ["C", "4e", 0.3317, 0.1819, 0.1583], ["C", "4e", 0.4485, 0.1206, 0.2602], ["H", "4e", 0.0067, 0.1903, 0.0252], ["H", "4e", 0.1668, 0.1244, 0.5272], ["H", "4e", 0.2564, 0.2357, 0.4501], ["H", "4e", 0.4226, 0.1032, 0.509], ["O", "4e", 0.0511, 0.172, 0.7611], ["O", "4e", 0.1756, 0.6131, 0.904], ["O", "4e", 0.18, 0.5792, 0.1434], ["O", "4e", 0.2951, 0.7339, 0.6438], ["O", "4e", 0.4343, 0.2324, 0.6239], ["N", "4e", 0.0899, 0.6031, 0.8015], ["N", "4e", 0.3692, 0.032, 0.3021], ["N", "4e", 0.3229, 0.658, 0.1704], ["Cl", "4e", 0.2542, 0.525, 0.4151]], "relaxed_in": "r²SCAN+rVV10", "before_relaxation": {"source": "a measured one from the Crystallography Open Database", "space_group": "P2_1/c", "cell": {"a": 6.649, "b": 10.842, "c": 13.767, "beta": 113.18}, "sites": [["C", "4e", 0.0181, 0.0646, 0.1432], ["C", "4e", 0.1073, 0.1544, 0.1012], ["C", "4e", 0.1469, 0.4859, 0.7401], ["C", "4e", 0.3179, 0.1651, 0.5258], ["C", "4e", 0.3189, 0.1929, 0.1575], ["C", "4e", 0.4265, 0.1373, 0.256], ["H", "4e", 0.0253, 0.1885, 0.0355], ["H", "4e", 0.188, 0.1246, 0.5239], ["H", "4e", 0.2787, 0.2268, 0.4714], ["H", "4e", 0.4132, 0.1056, 0.5143], ["O", "4e", 0.0465, 0.1638, 0.7706], ["O", "4e", 0.1445, 0.5929, 0.8854], ["O", "4e", 0.2042, 0.6061, 0.1524], ["O", "4e", 0.3321, 0.7161, 0.6436], ["O", "4e", 0.4283, 0.2226, 0.6273], ["N", "4e", 0.0738, 0.5874, 0.7893], ["N", "4e", 0.3476, 0.0511, 0.2966], ["N", "4e", 0.3518, 0.6789, 0.1748], ["Cl", "4e", 0.2531, 0.528, 0.4236]]}}, "notes_on_the_results": {"notes": ["Its volume ends 8% smaller and its cell's c ends 7% shorter than in the measured structure from which it began. The calculation leaves out thermal and zero-point expansion.", "The strongest bonds, judged by their lengths, form separate C₆H₄O₅N₃Cl groups, and the shortest contact between those is H–O at 2.36 Å. Between atoms other than H it is O–N at 2.91 Å.", "Started from a learned potential's guess instead, DFT ends with 56 of the 76 atoms over 0.15 Å from the places that are given, by up to 0.68 Å for O, in a cell that is strained by up to 13%. That is 69 meV lower for all 76 atoms together, though on another k-mesh.", "No moments survive from a start with parallel spins.", "The band gap is indirect, from Γ to the zone-boundary point k = (0.5, 0, 0). The least direct gap lies at the zone-boundary point k = (0.5, 0, 0). Here k is in the reciprocal axes of the conventional cell."]}, "run_times": {"relaxation_and_ground_state": ["The learned potential PET-MAD, first guess at the structure, which DFT may not use (76 atoms): 45 s on 4 vCPUs (AMD EPYC).", "r²SCAN+rVV10 single point, 2 runs (76 atoms, 12 k-points, spin-polarised): 13 to 62 s each on 16 vCPUs (Intel Xeon).", "r²SCAN+rVV10 relaxation, 7 runs (76 atoms): from 16 s (12 k-points, 2 steps) to 1.9 min (12 k-points, 10 steps) on 16 vCPUs (Intel Xeon), summing to 6.8 min.", "r²SCAN+rVV10 single point with band energies, 3 runs (76 atoms, 16 k-points): from 53 s (bands at 20 k-points) to 60 s (bands at 60 k-points) on 16 vCPUs (Intel Xeon), summing to 2.8 min.", "Together these used 2.9 vCPU-hours."]}}